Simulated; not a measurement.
{"formula": "Sc2Ni6B", "space_group": "R-3m", "property": "relaxed structure and formation energy", "method": {"name": "r²SCAN", "program": "dft", "known_error": "On alloys and other crystals with few anions or none in our tests, it missed measured formation enthalpies by 0.05 eV per atom and volumes by 1.5% on average. Its competing phases and elements may have used any of our builds. Put on one zero, their energies agreed within 0.13 meV per atom in nine of ten, but about one magnetic run in fifty ended in another state."}, "notes": ["The hull is built from a list of measured and predicted phases of these elements, in the same method. Most of those were relaxed by a learned potential and then loosely by DFT, which in a few left the potential's cell as it was.", "In our tests the cohesive energies of 22 transition metals missed by 0.4 eV per atom on average, and a compound carries its elements' errors in proportion.", "The states at the Fermi level are averaged over about 0.1 eV.", "The formation energy is relative to hcp Sc (ferromagnetic in r²SCAN, unlike the real metal; the moments lower that metal by about 40 meV per Sc atom), ferromagnetic fcc Ni and α-rhombohedral B."], "values": {"formation_energy_eV_per_atom": -0.488, "energy_above_hull_meV_per_atom": 0, "cohesive_energy_eV_per_atom": 5.17, "band_gap_eV": 0.0, "states_at_fermi_level_per_eV_per_atom": 0.5, "unenhanced_sommerfeld_coefficient_mJ_per_K2_per_mol_of_atoms": 1.18, "density_g_per_cm3": 7.1, "volume_Å3_per_atom": 11.76, "magnetic_order": "none", "dimensions_of_bonding": 3, "is_polar": false, "nearest_neighbours_Å": {"Ni–B": 1.97, "Sc–Ni": 2.62}, "neighbours": {"Sc": "12 Ni (6 at 2.62, 3 at 2.69 and 3 at 2.70 Å) [cuboctahedron]", "Ni": "1 B at 1.97 Å, 6 Ni (2 at 2.53, 2 at 2.54 and 2 at 2.70 Å) and 4 Sc (2 at 2.62, 1 at 2.69 and 1 at 2.70 Å)", "B": "6 Ni at 1.97 Å [BNi₆ octahedron, angles 86 to 94°]"}, "shortest_distances_of_other_pairs_Å": {"Sc–Sc": 3.69}, "lowest_mixture_of_other_formulas": [{"formula": "Sc3Ni7B2", "space_group": "P6_3/mmc", "share_of_atoms": 0.431, "formation_energy_eV_per_atom": -0.551, "structure_is_by_analogy": true}, {"formula": "ScNi3", "space_group": "R-3m", "share_of_atoms": 0.379, "formation_energy_eV_per_atom": -0.401, "structure_is_by_analogy": true}, {"formula": "Sc3Ni20B6", "space_group": "Fm-3m", "share_of_atoms": 0.19, "formation_energy_eV_per_atom": -0.429, "structure_is_from": "the Materials Project"}], "energy_above_that_mixture_meV_per_atom": -17}, "structure": {"cell": {"a": 5.232, "c": 13.399}, "sites": [["Sc", "6c", 0, 0, 0.2545], ["Ni", "18h", 0.1616, 0.8384, 0.5768], ["B", "3a", 0, 0, 0]], "relaxed_in": "r²SCAN", "before_relaxation": {"source": "a guess, made by putting other elements into a known structure and scaling its cell", "space_group": "R-3m", "cell": {"a": 5.316, "c": 13.832}, "sites": [["Sc", "6c", 0, 0, 0.2543], ["Ni", "18h", 0.1641, 0.8359, 0.5784], ["B", "3a", 0, 0, 0]]}}, "notes_on_the_results": {"notes": ["DFT reaches this structure both by itself and after a learned potential has taken the relaxation's first steps. No distortion of lower symmetry was looked for, except any that an order of spins or orbitals brings, so the crystal may be unstable against one.", "Another structure of this formula, one from OQMD in space group Fm-3m, lies 1 meV per atom above the crystal, which counts as a tie, and has nearly the same volume.", "No lower state came from starting with parallel or opposed spins."]}, "run_times": {"relaxation_and_ground_state": ["The learned potential PET-OMat, first guess at the structure, which DFT may not use (9 atoms): 7 s on 4 vCPUs (AMD EPYC).", "r²SCAN single point, 8 runs (9 atoms): from 5 s (7×7×7 k-mesh, light settings) to 18 s (7×7×7 k-mesh, spin-polarised, light settings) on 4 vCPUs, summing to 80 s.", "r²SCAN single point, 4 runs (spin-polarised, light settings): from 8 s to 14 s (both of those: 9 atoms, 7×7×7 k-mesh) on 16 vCPUs (AMD EPYC), summing to 41 s.", "r²SCAN relaxation, 2 runs (9 atoms): 9 s (5×5×5 k-mesh, 5 steps) and 14 s (7×7×7 k-mesh, 7 steps) on 4 vCPUs.", "r²SCAN relaxation (9 atoms, 1,024 k-points, 5 steps): 11 s on 16 vCPUs (Intel Xeon).", "r²SCAN single point with band energies (9 atoms, 432 k-points, bands at 209 k-points): 8 s on 16 vCPUs (Intel Xeon).", "Together these used 23 vCPU-minutes."]}}